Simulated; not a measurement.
{"formula": "CaH4C4O6", "space_group": "C222_1", "property": "lattice thermal conductivity", "of": {"temperature_K": 300}, "method": {"name": "the phonons' Boltzmann equation with three-phonon, four-phonon and isotope scattering, and wave-like tunnelling between branches, on forces from r²SCAN", "program": "The DFT code, and phono3py 4.13, with our own scripts for the force constants, the four-phonon rates and the isotopes' scattering", "known_error": "In our test of r²SCAN near 300 K on 44 crystals that are bonded in three dimensions, it lay typically 13% above single crystals' measured values and 50% above polycrystals', and one in ten was off by a factor of 2. None of those was a metal or a magnet, or held hydrogen. Our first tests had four-phonon rates from the quartic constants alone. With this record's method, on r²SCAN's or r²SCAN+rVV10's forces from the DFT code, 68 crystals' conductivities near 300 K lay a median of 12% above their measured values, and missed them by a factor of 1.3 on average. Most of those have no molecular ion."}, "notes": ["The conductivity is a mean over directions, for the perfect lattice as it is at 0 K, whether or not that survives to this temperature.", "The force constants were fitted to the forces in 70 randomly displaced supercells, with Born charges found by perturbation theory with r²SCAN.", "The strongest bonds set the cubic forces' share, which says little of a loosely held atom.", "The carriers' medians are weighted by the heat that each mode carries, and that of the free path needn't be the product of the other two. These medians follow whichever modes still carry the heat, so more scattering can raise them.", "Branches are counted from the lowest at each wavevector.", "The phonons' mesh has 150 wavevectors, and a listed mode's share of the heat is that of all its equivalent wavevectors together. The modes nearest Γ also stand for the longer waves that the mesh misses, so their shares, and those of the lowest frequencies, depend on the mesh.", "Tunnelling between branches is in the conductivity, and is left out of the shares of the heat and of the medians.", "Hydrogen's zero-point motion is large, and its effect on the force constants is left out. In our test, r²SCAN gave LiH 1.5 times its measured conductivity, and NaH 3 times a pressed pellet's.", "An element's sites are numbered in the order in which the structure lists them.", "Wavevectors q are in the reciprocal axes of the conventional cell.", "The remaining notes are on the crystal's structure and ground state.", "The gap in r²SCAN is typically 20 to 30% too narrow, by our tests."], "values": {"conductivity_W_per_m_K": 2.1, "conductivity_by_axis_W_per_m_K": {"a": 2.4, "b": 2.1, "c": 1.8}, "isotopically_pure_conductivity_W_per_m_K": 2.1, "conductivity_in_100_nm_grains_W_per_m_K": 1.8, "conductivity_by_axis_within_one_100_nm_grain_W_per_m_K": {"a": 2.1, "b": 1.9, "c": 1.4}, "frequency_below_which_heat_is_carried_in_100_nm_grains_cm-1": {"50%": 72, "90%": 208}, "percent_of_heat_by_the_lowest_three_branches_in_100_nm_grains": 57, "lattice_thermal_diffusivity_mm2_per_s": 0.99, "isochoric_heat_capacity_MJ_per_m3_K": 2.12, "heat_carriers": {"median_free_path_nm": null, "median_speed_km_per_s": 2.6, "median_lifetime_ps": null, "percent_of_heat_capacity_that_carries_half_the_heat": null}, "frequency_below_which_heat_is_carried_cm-1": {"50%": 65, "90%": 187}, "percent_of_heat_by_frequency_cm-1": {"0 to 50": 34, "50 to 100": 41, "100 to 150": 10, "150 to 200": 6, "200 to 250": 2, "250 to 300": 3, "over 300": 4}, "percent_of_heat_by_branch": {"1": 20, "2": 24, "3": 19, "4": 13, "5": 4, "6": 2, "7 to 90": 20}, "modes_that_carry_the_most_heat": [{"branch": 2, "at": "q = (0, 0, 1/5)", "equivalent_wavevectors": 2, "frequency_cm-1": 34, "speed_km_per_s": 3.5, "lifetime_ps": null, "percent_of_heat": null}, {"branch": 4, "at": "q = (1/5, 0, 1/5)", "equivalent_wavevectors": 4, "frequency_cm-1": 72, "speed_km_per_s": 5.2, "lifetime_ps": null, "percent_of_heat": null}, {"branch": 3, "at": "q = (1/5, 0, 0)", "equivalent_wavevectors": 2, "frequency_cm-1": 62, "speed_km_per_s": 6.4, "lifetime_ps": null, "percent_of_heat": null}, {"branch": 2, "at": "q = (1/5, 1/3, 0)", "equivalent_wavevectors": 4, "frequency_cm-1": 63, "speed_km_per_s": 4.2, "lifetime_ps": null, "percent_of_heat": null}, {"branch": 3, "at": "q = (0, 0, 1/5)", "equivalent_wavevectors": 2, "frequency_cm-1": 46, "speed_km_per_s": 4.6, "lifetime_ps": null, "percent_of_heat": null}, {"branch": 2, "at": "q = (1/5, 0, 1/5)", "equivalent_wavevectors": 4, "frequency_cm-1": 42, "speed_km_per_s": 3.4, "lifetime_ps": null, "percent_of_heat": null}, {"branch": 1, "at": "q = (1/5, 1/3, 0)", "equivalent_wavevectors": 4, "frequency_cm-1": 43, "speed_km_per_s": 2.9, "lifetime_ps": null, "percent_of_heat": null}, {"branch": 1, "at": "q = (0, 0, 1/5)", "equivalent_wavevectors": 2, "frequency_cm-1": 20, "speed_km_per_s": 2.0, "lifetime_ps": null, "percent_of_heat": null}], "heat_capacity_weighted_anharmonic_linewidth_percent_of_frequency": 2.7, "cubic_forces_at_classical_thermal_displacements_percent_of_harmonic": 13, "four_phonon_percent_of_heat_carrying_phonons_scattering": 10, "tunnelling_percent_of_conductivity": 18}, "structure": {"cell": {"a": 7.64, "b": 9.894, "c": 7.206}, "sites": [["Ca", "4b", 0, 0.0883, 0.25], ["H", "8c", -0.0043, 0.3828, 0.5421], ["H", "8c", 0.1597, 0.4502, 0.2614], ["C", "8c", 0.0681, 0.3623, 0.6702], ["C", "8c", 0.1571, 0.2253, 0.6462], ["O", "8c", 0.0679, 0.1323, 0.5738], ["O", "8c", 0.1873, 0.2856, 0.2021], ["O", "8c", 0.2002, 0.4588, 0.7019]], "relaxed_in": "r²SCAN", "starting_structure": "a measured one from the Crystallography Open Database"}, "ground_state": {"method": "r²SCAN", "program": "dft", "energy_above_hull_meV_per_atom": 137, "magnetic_order": "none"}, "notes_on_the_results": {"notes": ["The isotopes' scattering is by Tamura's formula, with each atom's density of modes from our own sum over 11,111 wavevectors, in place of phono3py's widths.", "The four-phonon rates are our own sum of the golden rule. Beside the quartic constants, their amplitude has the cubic ones in second order, which cancel much of the quartic term where stiff bonds swing.", "Resonances, which the three-phonon rates already count, are subtracted from the four-phonon ones, and a rate that then falls below zero is set to zero.", "The mean conductivity may not be converged, since in the relaxation-time approximation it changes by 13% between a coarser mesh of phonons and this one.", "The conductivity along b may not be converged, since the mesh of phonons has no more wavevectors along b than the coarser one that checks it.", "The value along a is rough, since in the relaxation-time approximation it changes by 31% between a coarser mesh of phonons and this one.", "In a piezoelectric crystal single modes' lifetimes are sensitive to the dynamical quadrupoles, which are left out. So the listed modes have no lifetimes or shares of the heat, and only the speed is given for the carriers.", "The conductivity would be 10% higher without four-phonon scattering, and unchanged in the relaxation-time approximation.", "Our own correction for the longest sound waves, which phono3py's mesh samples poorly, gives 15% of the conductivity.", "The grains' walls are taken to scatter every phonon. The conductivity in grains includes 0.39 W/(m K) of tunnelling, which was calculated again with the walls' scattering added to the modes' widths. The values by axis within one grain include tunnelling.", "Tunnelling isn't calculated again for the mean values without four-phonon scattering and with one isotope of each element, but is held at 0.38 W/(m K).", "By the fitted force constants, the lowest optical mode at Γ is 59 cm⁻¹, moving the atoms mostly along a, with 55% of its kinetic energy on O (21% on O3 and 19% on O1), 26% on C (13% on C1 and 12% on C2) and 17% on Ca; and the lowest mode of the waves that double the cell, at q = (0, 0, 1/2), is 44 cm⁻¹, moving the atoms mostly along a, with 53% of its kinetic energy on O (18% on O1 and 17% on O2), 26% on C (13% on C1 and 13% on C2) and 19% on Ca. A mode can be low because its atoms are heavy, so these shares needn't show which atom is held most loosely.", "A separate calculation of its harmonic spectrum, by frozen waves, found no imaginary mode at its own wavevectors."]}, "run_times": {"this_property": ["Drawing of randomly displaced supercells: 4 s on 4 vCPUs (AMD EPYC).", "r²SCAN single point, 74 runs: from 5 s (120 atoms, 4 k-points) to 33 s (150 atoms, 2×2×2 k-mesh) on 16 vCPUs (AMD EPYC), summing to 13 min.", "r²SCAN DFPT permittivity and Born charges with their ground state (30 atoms, 36 k-points, further k-points of its own for the field's response): 11 s on 16 vCPUs (AMD EPYC).", "phono3py and our own script, phonon Boltzmann transport with three-phonon scattering and randomly sampled four-phonon processes, after a fit of force constants to given forces (30 atoms, 150 three-phonon q-points): 28 min on 16 vCPUs (AMD EPYC).", "Together these used 11 vCPU-hours."]}}